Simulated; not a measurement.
{"series": "Guests making the same hops into vacancies of amorphous Ta₅₀N₃₂O₁₈, in which only the guest changes", "guest": "Sn", "host": "amorphous Ta₅₀N₃₂O₁₈", "what": "One Sn atom on a site of Ta, hopping into a vacancy of that site's element beside it. A real glass needn't diffuse by vacancies, which can close up, above all when it's warm.", "method": "Plane-wave PAW DFT in our DFT code, in neutral cells at the host's own lattice, with a Gaussian smearing of 0.1 eV and no vibrational terms. r²SCAN relaxed the atoms to about 0.025 eV/Å, and ran climbing-image elastic bands to 0.06, at the one k-point (¼, ¼, ¼) and without the program's default test that a top has only one unstable direction. Its energies are single points with a search for lower electronic states, on a shifted 2×2×2 mesh, with a smooth cutoff centred on 540 eV, and are extrapolated to no smearing. PBEsol and RPBE have the same structures, scaled to the host's volume in that functional, with no relaxation or search of their own, so a very low barrier can come out negative. They start from r²SCAN's state, or for a foreign guest from V to Ni afresh, with a moment on it.", "search": "The learned potential PET-MAD-S 1.6 tried 24 random vacancies, each with up to three of its nearest like atoms. 22 stayed open at both ends of a hop with a barrier, and each took its easiest such hop. r²SCAN ran 12 of them for the host's own atom, and these are among those that it confirmed. So they aren't a fair sample of all its sites, and probably favour that atom over a guest. A guest starts from that atom's band. The potential also relaxed three bowed paths for it, and r²SCAN ran the lowest that went another way, if that was about as low. Other neighbours' hops, and the vacancy's way back round the guest, weren't tried.", "definitions": "The substitution energy is that of exchanging a host atom for the guest, with both elements as reservoirs. It and the binding count from any lower state to which the host relaxed once its atom was put back (host_settled_by_eV). A vacancy's formation energy is against its own element too. The binding is positive where the guest makes the vacancy cheaper to form. The barrier is the path's top over its start. The activation over the host's own atom is the guest's barrier, less that atom's on the same hop and less the binding. An element's reference is its crystal, relaxed in each functional: white (β) Sn; body-centred cubic Ta. A rate is (kT/h) exp(−barrier/kT), with that prefactor assumed, for a guest that is already at the start. It ignores the hop back, and so is no rate of diffusion. Neighbours lie within 0.45 Å of the sum of the two covalent radii. Charges and volumes are Bader's, and are null where the program warned of unstable basins at or beside the guest, and for Be, whose charges proved erratic. Moments are Hirshfeld's, and in a host that is otherwise no magnet a small one on the cell alone may be an artefact. atoms_near lists those within 3.6 Å of the guest, by their x, y and z from it in Å. band is at the one k-point, and gives each image's distance of the guest from its start in Å, and its energy in eV. Of the other bands, an unfinished one was usually stopped as too high, so its top is no saddle, and one to no well ends under 0.05 eV below its top. band's_warnings are the program's own codes. estimated_change_at_a_relaxed_volume_eV comes from the pressures and the bulk modulus, and isn't included in any value.", "lab_check": "This sort of host hasn't been checked. In metallic glasses, changes between guests in the main method's mean activation over the host's own atom missed those in measured activation energies of diffusion by 105% of their size.", "known_errors": "Sites differ, and one guest's barriers in one host scatter by a median 60% of their mean. A missed path leaves a barrier too high. Twice as many bowed paths from another seed moved 48 barriers by a mean of 0.000 eV (0.0% of their mean size). Going from the one k-point to the mesh moved 1309 barriers of voids and vacancies by a mean of 0.05 eV (5% of their mean size), and a 3×3×3 mesh then moved 16 voids' barriers by a mean of 0.02 eV (1% of their mean size). VASP's r²SCAN, on the same structures, differed from 23 barriers by a mean of 0.005 eV (0.5% of their mean size). The test of a top's order left 13 voids' barriers unchanged, 12 of them in metallic glasses. Three more, in trial cells of nitrides, gave no comparison, as the repeat found a lower start. No larger cell was tried.", "the_host": {"cells": "3 periodic cells with no surface, chosen from four or five for a low energy and no strong Bragg peak, though so small a cell can be partly ordered or demixed. Learned potentials quenched them from the melt (NEP89, under 1 GPa, at about 100 and 600 K/ps; PET-MAD-S 1.6 at about 300 K/ps), with springs to keep hot anions from pairing. The learned PET-MAD-S 1.6 annealed each briefly and kept whichever of 410 or more local disturbances, swaps of unlike atoms among them, lowered it, and r²SCAN relaxed it to about zero stress. Such a glass can still settle further, and a deposited film can be more porous, less pure or crystalline.", "atoms_in_a_cell": {"N": 36, "O": 20, "Ta": 56}, "in_r²SCAN_without_spin": {"density_g_cm3": 13.16, "one_cell's_rough_bulk_modulus_GPa": 230, "states_at_the_Fermi_level_per_eV_and_atom": 0.28, "mean_Bader_charges_e": {"N": -1.71, "O": -1.29, "Ta": 1.56}}}, "over_the_hops": {"on_Ta_sites": {"substitution_energy_eV": {"count": 4, "mean": {"r²SCAN": 2.71, "PBEsol": 2.63, "RPBE": 2.56}, "r²SCAN's_range": [1.82, 3.3], "r²SCAN's_standard_error": 0.32, "methods'_agreement_beyond_0.05_eV": {"on_each_member's_sign": {"agree": 4, "disagree": 0}, "on_each_pair's_order": {"agree": 6, "disagree": 0}}}, "binding_to_the_vacancy_eV": {"count": 3, "mean": {"PBEsol": 0.18, "RPBE": 0.17}, "r²SCAN's_range": [-0.15], "r²SCAN's_standard_error": 0.31, "methods'_agreement_beyond_0.05_eV": {"on_each_member's_sign": {"agree": 2, "disagree": 0, "too_close_to_tell": 1}, "on_each_pair's_order": {"agree": 3, "disagree": 0}}}, "barrier_eV": {"count": 2, "mean": {"r²SCAN": 0.97, "PBEsol": 1.05}, "r²SCAN's_range": [0.91, 1.03], "r²SCAN's_standard_error": 0.06, "methods'_agreement_beyond_0.05_eV": {"on_each_member's_sign": {"agree": 2, "disagree": 0}, "on_each_pair's_order": {"agree": 0, "disagree": 1}}}, "activation_over_the_host's_own_atom_eV": {"count": 2, "mean": {"PBEsol": -0.81, "RPBE": -0.81}, "r²SCAN's_range": [-1.18, -0.66], "r²SCAN's_standard_error": 0.26, "methods'_agreement_beyond_0.05_eV": {"on_each_member's_sign": {"agree": 2, "disagree": 0}, "on_each_pair's_order": {"agree": 1, "disagree": 0}}}}}, "hops": [{"hop": 1, "cell": 1, "between_sites_of": "Ta", "barrier_eV": {"r²SCAN": 1.03, "PBEsol": 1.16}, "end_over_start_eV": {"r²SCAN": 0.88, "PBEsol": 1.0, "RPBE": 1.1}, "substitution_energy_eV": {"r²SCAN": 3.3, "PBEsol": 3.19, "RPBE": 2.97}, "binding_to_the_vacancy_eV": {"r²SCAN": 0.12, "PBEsol": -0.03, "RPBE": 0.03}, "activation_over_the_host's_own_atom_eV": {"r²SCAN": -1.18, "PBEsol": -0.95, "RPBE": -1.15}, "barrier_of_the_host's_own_atom_eV": {"r²SCAN": 2.1, "PBEsol": 2.14, "RPBE": 1.8}, "vacancy's_formation_energy_with_no_guest_eV": {"r²SCAN": 0.29, "PBEsol": 0.33, "RPBE": -0.15}, "log10_of_the_hop's_rate_per_s": {"100 °C": {"r²SCAN": -1.1, "PBEsol": -2.8, "RPBE": 3.6, "spread": 6.4}, "400 °C": {"r²SCAN": 5.4, "PBEsol": 4.4, "RPBE": 8.0, "spread": 3.6}}, "in_r²SCAN": {"with_no_vacancy": {"distance_from_the_site_Å": 0.2, "neighbours": {"N": {"count": 4, "shortest_Å": 2.11, "mean_Å": 2.38}, "Ta": {"count": 10, "shortest_Å": 2.86, "mean_Å": 3.17}}, "charge_e": 0.8, "volume_Å³": 15.8, "moment_μB": 0.0}, "at_the_start": {"neighbours": {"N": {"count": 4, "shortest_Å": 2.12, "mean_Å": 2.35}, "Ta": {"count": 8, "shortest_Å": 2.81, "mean_Å": 3.13}}, "volume_Å³": 16.3, "moment_μB": 0.0, "atoms_near": "N -1.17 1.71 -0.46; N 1.69 -1.36 -0.84; N -1.06 -2.19 0.01; N 0.71 -1.14 2.12; Ta 1.67 0.87 2.09; Ta 1.10 -0.01 -2.64; Ta -1.58 -1.24 -2.05; N -0.28 1.57 2.44; O 1.17 1.90 -1.93; O 1.75 2.49 0.62; Ta -2.83 -1.18 0.61; Ta -0.45 3.07 0.85; Ta 0.50 -3.06 -1.12; O 3.20 0.25 0.87; N -3.18 -0.01 -1.16; Ta 2.65 -1.93 0.93; Ta -0.75 2.49 -2.28; Ta -0.77 -0.15 3.51"}, "at_the_top": {"neighbours": {"N": {"count": 1, "shortest_Å": 2.36, "mean_Å": 2.36}, "O": {"count": 3, "shortest_Å": 2.04, "mean_Å": 2.16}, "Ta": {"count": 6, "shortest_Å": 2.71, "mean_Å": 3.23}}, "charge_e": 1.53, "volume_Å³": 15.4, "moment_μB": 0.0, "atoms_near": "O 1.37 -0.29 1.49; O -0.25 1.92 0.87; O 1.14 -0.67 -1.89; N -0.10 -2.35 -0.18; O -1.10 1.29 -1.86; Ta -1.19 -0.86 -2.27; O 1.63 2.07 -1.01; N -3.07 0.53 0.05; Ta -0.17 -0.22 3.12; Ta -0.01 3.24 -0.80; Ta 0.41 -2.88 1.68; Ta 1.13 -2.73 -1.69; Ta -2.40 2.06 1.38; N 2.70 -2.21 -0.13; N -1.33 -1.92 2.60"}, "moving_most_across_the_top": "the guest", "at_the_end": {"neighbours": {"O": {"count": 6, "shortest_Å": 1.99, "mean_Å": 2.09}, "Ta": {"count": 5, "shortest_Å": 3.08, "mean_Å": 3.23}}, "charge_e": 2.5, "volume_Å³": 10.1, "moment_μB": 0.0}, "jump_Å": 3.28, "neighbours_left_behind": 11, "other_atoms_that_moved_over_1_Å": [], "band": [[0.0, 0.0], [0.0, 0.0], [0.3, 0.32], [0.9, 0.42], [1.5, 0.58], [2.2], [2.6, 0.81], [2.8, 0.8], [2.9, 0.77], [3.2, 0.82], [3.3, 0.74]], "moved_with_spin": false, "rise_in_the_cell's_pressure_from_start_to_top_GPa": 1.78, "estimated_change_at_a_relaxed_volume_eV": {"barrier": -0.08}}}, {"hop": 2, "cell": 1, "between_sites_of": "Ta", "barrier_eV": {"r²SCAN": 0.91, "PBEsol": 0.94, "RPBE": 0.87}, "end_over_start_eV": {"r²SCAN": 0.5, "PBEsol": 0.39, "RPBE": 0.66}, "substitution_energy_eV": {"r²SCAN": 1.82, "PBEsol": 1.82, "RPBE": 1.59}, "binding_to_the_vacancy_eV": {"r²SCAN": -0.15, "PBEsol": -0.19, "RPBE": -0.42}, "activation_over_the_host's_own_atom_eV": {"r²SCAN": -0.66, "PBEsol": -0.68, "RPBE": -0.46}, "barrier_of_the_host's_own_atom_eV": {"r²SCAN": 1.73, "PBEsol": 1.81, "RPBE": 1.76}, "vacancy's_formation_energy_with_no_guest_eV": {"r²SCAN": 1.15, "PBEsol": 1.38, "RPBE": 0.66}, "log10_of_the_hop's_rate_per_s": {"100 °C": {"r²SCAN": 0.6, "PBEsol": 0.2, "RPBE": 1.1, "spread": 0.9}, "400 °C": {"r²SCAN": 6.3, "PBEsol": 6.1, "RPBE": 6.6, "spread": 0.5}}, "in_r²SCAN": {"with_no_vacancy": {"distance_from_the_site_Å": 0.4, "neighbours": {"N": {"count": 1, "shortest_Å": 2.44, "mean_Å": 2.44}, "Ta": {"count": 10, "shortest_Å": 2.75, "mean_Å": 3.0}}, "charge_e": -0.23, "volume_Å³": 19.6, "moment_μB": 0.0}, "at_the_start": {"neighbours": {"N": {"count": 2, "shortest_Å": 2.16, "mean_Å": 2.19}, "Ta": {"count": 10, "shortest_Å": 2.84, "mean_Å": 3.09}}, "charge_e": 0.37, "volume_Å³": 18.8, "moment_μB": 0.0, "atoms_near": "N 1.33 1.69 -0.12; N -1.98 0.82 0.61; Ta 2.07 0.88 1.73; Ta -0.69 -2.80 -0.27; N -1.58 -1.98 1.48; Ta -2.77 -1.03 -0.12; Ta -0.70 -0.01 -2.89; Ta 2.26 -1.78 0.90; Ta 2.79 0.50 -1.19; Ta 0.32 2.46 -1.83; N -0.30 -1.98 -2.42; Ta -1.89 -0.21 2.64; N -2.66 -0.33 -2.03; Ta -2.61 1.70 -1.35; Ta 1.71 -1.87 -2.27; O 1.46 -3.05 -0.59"}, "at_the_top": {"neighbours": {"N": {"count": 1, "shortest_Å": 2.11, "mean_Å": 2.11}, "Ta": {"count": 7, "shortest_Å": 2.73, "mean_Å": 3.13}}, "charge_e": 0.31, "volume_Å³": 22.1, "moment_μB": 0.0, "atoms_near": "N -1.87 -0.59 -0.77; Ta 2.38 -1.08 0.78; N 1.77 0.54 -2.18; Ta -1.87 -1.79 1.31; N 0.60 2.84 -0.06; Ta 1.34 2.04 1.63; Ta 0.67 -0.46 2.96; N -2.22 2.14 0.61; Ta -1.82 1.15 2.53; N -1.31 2.11 -2.21; Ta 0.23 1.17 -3.19; N 2.63 0.45 2.26; Ta -3.48 0.37 0.21"}, "moving_most_across_the_top": "N, 2.9 Å from the guest", "at_the_end": {"neighbours": {"N": {"count": 2, "shortest_Å": 2.09, "mean_Å": 2.24}, "Ta": {"count": 6, "shortest_Å": 2.7, "mean_Å": 2.91}}, "charge_e": 0.45, "volume_Å³": 18.5, "moment_μB": 0.0}, "jump_Å": 2.32, "neighbours_left_behind": 8, "other_atoms_that_moved_over_1_Å": [], "band": [[0.0, 0.0], [0.0, -0.03], [0.1, 0.18], [0.2, 0.58], [0.2, 0.23], [0.8, 0.56], [1.7, 0.61], [2.0, 0.93], [2.1, 0.73], [2.2, 0.61], [2.3, 0.46]], "band's_warnings": ["neb_end_point"], "moved_with_spin": false, "rise_in_the_cell's_pressure_from_start_to_top_GPa": 1.23, "estimated_change_at_a_relaxed_volume_eV": {"barrier": -0.04}}}, {"hop": 3, "cell": 2, "between_sites_of": "Ta", "no_barrier": "From both sites the guest relaxed to within 1 Å of one place, so it makes no hop between them.", "no_binding": "The guest's places with and without the vacancy are 1.2 Å apart, so the difference between two sites might count as binding.", "substitution_energy_eV": {"r²SCAN": 3.03, "PBEsol": 2.94, "RPBE": 2.91}, "barrier_of_the_host's_own_atom_eV": {"r²SCAN": 0.73, "PBEsol": 0.62, "RPBE": 0.75}, "vacancy's_formation_energy_with_no_guest_eV": {"r²SCAN": 0.76, "RPBE": 0.44}, "in_r²SCAN": {"with_no_vacancy": {"distance_from_the_site_Å": 0.1, "neighbours": {"N": {"count": 3, "shortest_Å": 2.04, "mean_Å": 2.28}, "O": {"count": 1, "shortest_Å": 2.3, "mean_Å": 2.3}, "Ta": {"count": 8, "shortest_Å": 2.68, "mean_Å": 2.95}}, "charge_e": 0.74, "volume_Å³": 15.4, "moment_μB": 0.0}, "at_the_start": {"neighbours": {"N": {"count": 3, "shortest_Å": 2.05, "mean_Å": 2.15}, "Ta": {"count": 6, "shortest_Å": 2.81, "mean_Å": 3.1}}, "charge_e": 1.14, "volume_Å³": 16.5, "moment_μB": 0.0, "atoms_near": "N 0.34 -0.07 2.02; N -1.44 -1.54 -0.46; N 2.05 -0.85 0.14; Ta -1.68 -0.51 -2.19; Ta 2.62 1.18 -0.12; Ta 0.27 1.79 -2.26; O 1.92 0.57 -2.11; O -2.62 1.55 0.49; Ta 2.05 -1.29 2.17; N -1.08 2.96 -0.85; O 0.67 -3.24 -0.13; Ta 0.67 3.30 0.33; N -0.49 2.67 2.07; Ta 1.35 1.65 2.67"}}}, {"hop": 4, "cell": 3, "between_sites_of": "Ta", "no_barrier": "From both sites the guest relaxed to within 1 Å of one place, so it makes no hop between them.", "doubts": ["Some of these results are doubtful; see the notes after them."], "substitution_energy_eV": {"r²SCAN": 2.7, "PBEsol": 2.59, "RPBE": 2.77}, "binding_to_the_vacancy_eV": {"PBEsol": 0.76, "RPBE": 0.89}, "barrier_of_the_host's_own_atom_eV": {"r²SCAN": 1.41, "PBEsol": 1.34, "RPBE": 1.49}, "vacancy's_formation_energy_with_no_guest_eV": {"r²SCAN": -0.07, "PBEsol": 0.82, "RPBE": -0.15}, "in_r²SCAN": {"with_no_vacancy": {"distance_from_the_site_Å": 0.3, "neighbours": {"N": {"count": 2, "shortest_Å": 2.3, "mean_Å": 2.34}, "Ta": {"count": 8, "shortest_Å": 2.69, "mean_Å": 2.93}}, "charge_e": 0.2, "volume_Å³": 17.7, "moment_μB": 0.0, "cell's_moment_μB": 0.4}, "at_the_start": {"neighbours": {"N": {"count": 1, "shortest_Å": 2.11, "mean_Å": 2.11}, "O": {"count": 1, "shortest_Å": 2.24, "mean_Å": 2.24}, "Ta": {"count": 8, "shortest_Å": 2.77, "mean_Å": 3.11}}, "charge_e": 0.59, "volume_Å³": 18.1, "moment_μB": 0.0, "cell's_moment_μB": 0.4, "atoms_near": "N 1.79 1.09 0.17; O 0.95 -2.00 0.33; N -0.24 -1.24 -2.42; Ta -2.22 -0.47 -1.58; Ta 1.35 1.33 2.14; O -1.30 -1.62 2.01; Ta -1.75 0.42 2.34; N -0.10 2.93 -0.42; Ta 1.44 2.08 -1.63; N -3.11 -0.34 0.46; Ta -0.62 -2.86 -1.21; Ta 0.79 -1.80 2.50; Ta -1.02 3.05 1.32; N -0.28 1.86 -2.94; Ta -1.81 2.57 -1.57; N 0.05 0.40 3.50"}}, "notes_on_the_results": {"doubts": ["At the start, a host atom lies over 1 Å from its place in the hop of the host's own atom."]}}], "run_times": ["r²SCAN relaxations and elastic bands in our DFT code, for a hop into a vacancy, 4 runs (111 atoms): 40 to 63 s each on one H200.", "searches for lower electronic states, and single points in r²SCAN, PBEsol and RPBE, in our DFT code, 6 runs (111 to 112 atoms): 53 to 161 s each on one H200.", "a search for paths on the learned potential PET-MAD-S 1.6, 4 runs (111 atoms): 69 to 739 s each on 4 vCPUs (AMD EPYC).", "r²SCAN relaxations and elastic bands in our DFT code, for a hop into a vacancy, 4 runs (111 atoms): 21 to 63 s each on one H100.", "searches for lower electronic states, and single points in r²SCAN, PBEsol and RPBE, in our DFT code, 9 runs (111 to 112 atoms): 48 to 158 s each on one H100.", "r²SCAN relaxations in our DFT code, of a guest on the host's site, 4 runs (112 atoms): 235 to 476 s each on 8 vCPUs (AMD EPYC, AMD EPYC 9755, Intel Xeon).", "r²SCAN relaxation of an element's crystal in our DFT code, 2 runs (1 to 2 atoms): 19 to 95 s each on 8 vCPUs (AMD EPYC, Intel Xeon).", "PBEsol relaxation of an element's crystal in our DFT code, 2 runs (1 to 2 atoms): 14 to 87 s each on 8 vCPUs (AMD EPYC, Intel Xeon).", "RPBE relaxation of an element's crystal in our DFT code, 2 runs (1 to 2 atoms): 14 to 79 s each on 8 vCPUs (AMD EPYC, Intel Xeon)."]}